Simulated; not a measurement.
{"formula": "K3NaPu2O6", "space_group": "C2/c", "property": "refractive index and optical absorption", "method": {"name": "r²SCAN by independent particles, moved to HSE06's gap, without excitons, local fields, phonons or spin–orbit coupling", "program": "dft", "known_error": "We have no test on magnets, and in our tests on 54 other crystals with direct gaps over 1.2 eV, it missed the refractive index measured below the gap by 3% on average."}, "notes": ["Spin–orbit coupling, which is left out, splits a partly filled f shell, and may change the gap and this spectrum markedly.", "The onsets share the error of HSE06's gap. We have no test on such magnets, and in our tests on four magnetic dioxides of actinides HSE06 missed the measured gap by 0.3 eV on average.", "Coordinates of k are in the reciprocal axes of the conventional cell.", "The remaining notes are on the crystal's structure and ground state.", "A partly filled 5f shell has several states in r²SCAN, and a calculation can end in one that is up to 0.1 eV per atom above the lowest, with another gap and another ranking of the magnetic orders.", "r²SCAN puts the filled 5f levels of plutonium too high and the empty ones too low, so the real gap may be much wider than r²SCAN's, as it was by 1.5 to 2 eV in our tests of three dioxides.", "With spin–orbit coupling a gap in r²SCAN is usually too narrow, so it needn't be nearer the real one than the gap without.", "r²SCAN can choose the wrong magnetic order, or give one to a crystal that really has none."], "caution": "Some of these results are doubtful; see the notes after them.", "structure": {"cell": {"a": 6.097, "b": 10.465, "c": 12.486, "beta": 99.32}, "sites": [["K", "4c", 0.25, 0.25, 0], ["K", "8f", 0.2323, 0.0779, 0.5], ["Na", "4e", 0, 0.9161, 0.25], ["Pu", "4e", 0, 0.2499, 0.25], ["Pu", "4e", 0, 0.5835, 0.25], ["O", "8f", 0.0974, 0.4164, 0.1532], ["O", "8f", 0.1523, 0.0997, 0.1553], ["O", "8f", 0.1526, 0.2676, 0.6542]], "relaxed_in": "r²SCAN", "starting_structure": "a guess, made by putting other elements into another crystal's structure, and relaxing or resizing it with learned potentials"}, "values": {"refractive_index_at_long_wavelengths": 1.9, "electronic_permittivity": 3.62, "refractive_index_at_589_nm": 1.98, "refractive_index_at_589_nm_by_polarisation": {"nearly perpendicular to the ab plane": 1.79, "along b": 2.04, "at 3° from a": 2.11}, "birefringence_at_long_wavelengths": 0.219, "birefringence_at_589_nm": 0.314, "abbe_number": 10, "onset_of_direct_absorption_at_1_per_μm_eV": 2.96, "onset_above_band_gap_eV": 0.21, "onset_of_direct_absorption_at_10_per_μm_eV": 2.99, "direct_absorption_at_589_nm_per_μm": 0, "efficiency_of_an_ideal_solar_cell_0.5_μm_thick_by_direct_absorption_percent": 4.7}, "ground_state": {"method": "r²SCAN", "program": "dft", "energy_above_hull_meV_per_atom": 0, "magnetic_order": "ferromagnetic", "kind_of_order_is_decided_in_this_method": false}, "notes_on_the_results": {"notes": ["Every transition is moved up by 2.00 eV, which makes the least direct gap 2.96 eV, as in HSE06. The band gap in HSE06 is 2.76 eV, and without phonons nothing is absorbed between the two.", "The transition across r²SCAN's least direct gap, at a point near k = (0.43, 0.3, −0.32), is weak: its Kane energy 2|p|²/m is 0.05 eV, as a mean over polarisations. Several states lie at each end, and the Kane energy is summed over those at one end. No transition at that point up to 3.0 eV higher has a mean Kane energy of 1 eV. But absorption is strong just above that gap, so the transition across the least direct gap doesn't describe the edge.", "Some polarisation reaches 1 per μm at 2.96 eV, and at 3.71 eV all of them do, a spread of 0.75 eV. The first polarisation lies along a and the last perpendicular to the ab plane, 89° apart.", "Up to 10 eV, the mean ε₂, smoothed by 0.1 eV, has peaks of 2.2 at 3.2 eV, 1.8 at 4.0 eV, 0.61 at 4.6 eV and 3.3 at 7.8 eV.", "Sunlight (AM1.5G) offers 3.5 mA/cm² above the band gap of 2.76 eV, of which a film 500 nm thick on a mirror, with no reflection at its front, absorbs 2.1 by direct transitions. With only the radiative loss of a perfect absorber with that gap, a film's efficiency would be 4.7%. That is as uncertain as the absorption near the edge.", "The shift exceeds the gap that it corrects, so the strength of the absorption near the edge is uncertain. Where that absorption is strong, the index is uncertain too, even at long wavelengths. In a magnet one shift for all transitions is crude, and those within an ion's own shell, which colour many such crystals, are missing. With Pu, spin–orbit coupling could lower the edge by anything from almost nothing to about 1.2 eV, and no value from this spectrum is corrected for that. If p, d or f levels of Pu form a band edge, spin–orbit coupling mixes them, which can brighten a weak or forbidden transition, though not one that parity forbids, and can shrink the spread between polarisations. r²SCAN misplaces the f levels of Pu, so the transitions from or to them are unreliable.", "The remaining notes are on the crystal's structure and ground state.", "The ground state's moments on plutonium are the spins alone, without the orbital moments that spin–orbit coupling brings. The real moments on plutonium, and their order, may be quite different, or they may vanish.", "The magnetic order is undecided, since the lowest states are too close to rank with confidence."]}, "run_times": {"this_property": ["HSE06 single point with band energies, 2 runs (24 atoms, 24 k-points, bands at 5 k-points, spin-polarised): 13 to 22 min each on 16 vCPUs.", "PBEsol+U single point, 2 runs (24 atoms, 9 k-points, spin-polarised): 28 to 36 s each on 4 vCPUs (Intel Xeon).", "PBEsol+U search for the lowest filling of the orbitals (24 atoms, 9 k-points, spin-polarised, light settings): 3.3 min on 4 vCPUs (Intel Xeon).", "r²SCAN single point with independent-particle optics, 2 runs (24 atoms, 108 k-points, spin-polarised): 3.0 min (1 k-point for the optics, 80 empty bands) and 34 min (128 empty bands, k·p interpolation between the k-points) on 16 vCPUs (Intel Xeon).", "Together these used 19 vCPU-hours."]}}